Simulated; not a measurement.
{"formula": "V4CoRh4", "space_group": "I4/mmm", "property": "magnetic moments under pressure", "method": {"name": "r²SCAN, from cells of slightly less and more volume with the shape and atoms relaxed, at 0 K", "program": "dft", "known_error": "In our tests of r²SCAN on three strongly magnetic metals, the net moment's fall with pressure was within 12% of the measured one in two of them, but three times too small in YFe₂, and in 29 crystals whose d ln m/d ln V was 1 or more, another meta-GGA found no magnetic order in half, and typically differed by a factor of two in the rest."}, "notes": ["The remaining notes are on the crystal's structure and ground state.", "r²SCAN puts the magnetic metals Cr, Fe and Co too low in energy beside many of their compounds, so one that has been made can seem unstable, most of all where that element is among its competing phases.", "r²SCAN can give a metal moments that are too large, or that the real one lacks, and can choose the wrong order."], "caution": "The crystal's structure or ground state is in some doubt; see the notes after the results.", "structure": {"cell": {"a": 8.038, "c": 3.68}, "sites": [["V", "8i", 0.321, 0, 0], ["Co", "2a", 0, 0, 0], ["Rh", "8h", 0.3359, 0.3359, 0]], "relaxed_in": "r²SCAN", "starting_structure": "a calculated one from the Alexandria database"}, "values": {"log_moment_slope_with_log_volume": 6.93, "hydrostatic_bulk_modulus_GPa": 219}, "ground_state": {"method": "r²SCAN", "program": "dft", "energy_above_hull_meV_per_atom": 104, "magnetic_order": "ferrimagnetic", "kind_of_order_is_decided_in_this_method": false}, "notes_on_the_results": {"notes": ["With 2% less and more volume (steps of 0.02 in ln V), and the shape and atoms relaxed, in the same magnetic order, the pressure changes by +4.51 and −4.25 GPa, which is a bulk modulus of 219 GPa. Each 1% of volume changes a by 0.23% and c by 0.53%.", "The integral of the spin density's size, which is 0.51 μB per atom, changes by −15.98% when squeezed and by +11.73% when stretched, so d ln m/d ln V is 6.93. The net moment changes by −0.342 and +0.169 μB per formula unit.", "The remaining notes are on the crystal's structure and ground state.", "The magnetic order is undecided, since the lowest states are too close to rank with confidence."]}, "run_times": {"this_property": ["r²SCAN relaxation in a fixed cell, 7 runs (9 atoms, 1,029 k-points, spin-polarised): from 8 s (1 step) to 53 s (3 steps) on 16 vCPUs, summing to 3.9 min."]}}